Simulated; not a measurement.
{"formula": "FeTi2O5", "space_group": "Cmcm", "property": "Bader charges", "method": {"name": "r²SCAN+U (U = 2.5 eV on Fe and 1.4 eV on Ti), with Bader's analysis of the density", "program": "our DFT code", "known_error": "In our tests on over 100 crystals, our DFT code's and VASP's mean charges of an element differed by 0.01 e in the median, and by about 0.3 e at most, in perchlorates, where our DFT code's match a calculation with all the electrons."}, "notes": ["Sites are numbered by element in the order of the structure's list, and are given only where an element's atoms differ by 0.05 e or more.", "A Bader charge is not an oxidation state: in a salt it's usually smaller, and in an alloy it also counts how the atoms share the space.", "Our own script averages the atoms' charges, and gives any maximum of the density on a bond between two like atoms of a non-metal or metalloid to those atoms.", "The remaining notes are on the crystal's structure and ground state.", "In our tests on oxides, the gap in r²SCAN with a U missed measured ones by 0.5 eV on average, and was about as often too wide as too narrow.", "r²SCAN+U can choose the wrong magnetic order, or give one to a crystal that really has none."], "structure": {"cell": {"a": 3.739, "b": 9.825, "c": 10.13}, "sites": [["Fe", "4c", 0, 0.1917, 0.25], ["Ti", "8f", 0, 0.1338, 0.5666], ["O", "4c", 0, 0.7939, 0.25], ["O", "8f", 0, 0.0455, 0.1116], ["O", "8f", 0, 0.3137, 0.0583]], "relaxed_in": "r²SCAN+U (U = 2.5 eV on Fe and 1.4 eV on Ti)", "starting_structure": "a calculated one from the Materials Project"}, "values": {"mean_charges_e": {"Fe": 1.52, "Ti": 2.38, "O": -1.26}, "charges_of_unlike_sites_e": {"O1": -1.32, "O2": -1.2, "O3": -1.28}, "mean_basin_volumes_Å3": {"Fe": 10.1, "Ti": 7.0, "O": 13.8}}, "ground_state": {"method": "r²SCAN+U", "program": "our DFT code", "energy_above_hull_meV_per_atom": 2, "magnetic_order": "antiferromagnetic"}, "run_times": {"this_property": ["Our DFT code, r²SCAN+U single point with Bader charges (32 atoms, 96 k-points, spin-polarised): 64 s on 16 vCPUs (Intel Xeon)."]}}